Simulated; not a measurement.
{"formula": "RbLiHfF6", "space_group": "P-31c", "property": "band gap", "method": {"name": "HSE06, without phonons or spin–orbit coupling, but for the values that name the coupling", "program": "dft"}, "notes": ["The change that spin–orbit coupling makes to the gap is from HSE06 made self-consistent with it."], "structure": {"cell": {"a": 5.392, "c": 12.181}, "sites": [["Rb", "2b", 0, 0, 0], ["Li", "2c", "1/3", "2/3", 0.25], ["Hf", "2d", "2/3", "1/3", 0.25], ["F", "12i", 0.0053, 0.3859, 0.6574]], "relaxed_in": "r²SCAN", "starting_structure": "a calculated one from the Alexandria database"}, "values": {"band_gap_eV": 9.51, "gap_type": "direct", "valence_top_at": "Γ", "conduction_bottom_at": "Γ", "least_direct_gap_eV": 9.51, "band_gap_with_spin_orbit_eV": 9.49, "least_direct_gap_with_spin_orbit_eV": 9.49}, "ground_state": {"method": "r²SCAN", "program": "dft", "energy_above_hull_meV_per_atom": 29, "band_gap_eV": 8.22, "band_gap_with_spin_orbit_eV": 8.21, "magnetic_order": "none"}, "notes_on_the_results": {"on_the_method": {"known_error": "In our tests on 19 halides to which it gave over 6 eV, HSE06 was 2 eV narrower than the measured gap on average."}}, "run_times": {"this_property": ["HSE06 single point with band energies (18 atoms, 32 k-points, bands at 1 k-point): 36 s on 16 vCPUs (Intel Xeon).", "HSE06 single point (18 atoms, 12 k-points): 6 s on 16 vCPUs (AMD EPYC).", "HSE06+SOC single point (18 atoms, 12 k-points): 27 s on 16 vCPUs (AMD EPYC).", "Together these used 18 vCPU-minutes."]}}